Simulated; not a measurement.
{"film": "amorphous In–Ga–Zn oxide (In:Ga:Zn = 3:1:1)", "defect": "one H in an oxygen vacancy", "method": "Plane-wave PAW DFT in VASP 6.6.1, with the potentials In_d, Ga_d_GW, Zn, O and H, at 450 eV, in a periodic amorphous cell of about 72 metal atoms, made self-consistent at the one k-point (¼, ¼, ¼). Each run begins with a rough one in PBEsol, which in a charged cell gives a BRMIX warning, as it starts from neutral atoms. Every run is a single point at a structure that r²SCAN relaxed in our DFT code, in a cell that a learned potential had quenched. A defect's structure is a minimum from a search about one site. It needn't be the lowest there, nor its charge the stable one. The cell has one defect for about 100 O, and a uniform background cancels any charge. Its O are matched to the perfect film's by the least movement, which also names any vacant site, and a distance from the defect is from the nearest of that site and its H. r²SCAN and LAK are meta-GGAs, and HSE06 is a screened hybrid. A shift is a core electron's binding energy, as XPS sees it, less its element's mean in the perfect cell. An initial-state shift has no hole, and is that of the depth of r²SCAN's 1s level, for the metals too. A shift with the hole comes from the cost in total energy of taking an electron from one atom's O 1s, In 3d, Ga 2p or Zn 2p shell and out of the cell, while the valence electrons relax, without spin, and the atoms and the other core electrons are held. That cost less the 1s level's depth is set against its mean over eight O, or two atoms of that metal, drawn at random from the perfect cell, and the difference is added to the initial-state shift. A defect's cell is aligned with the perfect one on the levels of the half of the atoms that lie furthest from the defect. The atoms described are any hydroxyl's O, the nearest metal to any H on metal and, where electrons are trapped, the nearby metal or pair of metals whose spheres gain most s electrons in r²SCAN. Beside an H, those must also match the metals that hold the electrons in our DFT code. If that leaves no O or no metal, the most changed one is added, which is that within 4 Å whose 1s level the defect moves most, up or down. In, Ga and Zn count as bonded to O within 2.65, 2.35 and 2.5 Å, and to H within 2.45, 2.2 and 2.25, and H to O within 1.3.", "film's_making": "The film is modelled by 8 cubic, periodic and stoichiometric cells of 168 atoms, with no surface and no hydrogen of their own. A learned potential cooled each from a melt, at 10 K/ps from 1,900 to 700 K, at no pressure. r²SCAN relaxed the cells to zero pressure, though a cube keeps a shear stress of about 1 GPa, and aged them: it put a vacancy (neutral, and +2) or a proton at each O, or a hydride beside each metal atom, relaxed, undid that and relaxed again, and kept any form that was over 0.04 eV lower with no O–O or metal–metal bond. A wider search can still find lower ones. A sputtered or ALD film isn't made so, and its structure may differ.", "known_errors": "An initial-state shift can have the wrong sign beside a defect: in our first 450 or so defects, r²SCAN's hole added 0.4 to 1.0 eV at a hydroxyl, and took 0.3 to 1.0 eV from a metal with trapped electrons, 0.2 ± 0.1 from a hydride's metal and 0.1 ± 0.2 from an O beside a vacancy. Beside a charged defect that was alone, with no free carriers, the shifts would be roughly 0.2 eV higher for each positive charge and lower for each negative one, which can be 100% of them, and that isn't added. The few drawn atoms leave the zero of the shifts with a hole unsure by about 0.04 eV, or 8% of a shift of 0.5 eV. In five defects' cells, a cutoff of 600 eV or four k-points moved r²SCAN's shifts by at most 0.01 eV, or 2% of their mean size. Between gases, such shifts were within about 5% of those of PySCF with all electrons, though each metal had only two or three gases. No larger cell was tried, and no second code has repeated a film.", "lab_check": "Against hydroxyls' measured O 1s shifts in eight crystalline hydroxides and oxyhydroxides, r²SCAN's were 14% (0.16 eV) off on average, mostly too small, which passes our bar of 25%. LAK's and HSE06's were 12% off. In amorphous InGaZnO₄, ZnGa₂O₄ and ZnAl₂O₄, seven separations of O 1s from a metal's line, less the same in that metal's own oxide, were 92% (0.23 eV) off in r²SCAN, which misses that bar, though the sources themselves scatter by 0.1 to 0.3 eV. The shifts of metal–metal bonds in GaSe and InSe had the right sign and were 33% too small, but are too few for a test. No shift at a vacancy or a hydride was checked.", "series": "XPS shifts: single H atoms in oxygen vacancies in amorphous In–Ga–Zn oxide (In:Ga:Zn = 3:1:1)", "cell": {"name": "cell 8, site 108", "atoms_with_no_defect": "In42 Ga14 Zn14 O98", "side_Å": 12.97, "film's_density_g/cm³": 6.27}, "charge": "+1", "hydrogen_is": "H on metal", "metals_about_the_vacant_site_in_the_perfect_film": "In2Zn2", "atoms_within_4_Å_of_the_defect_or_described_below,_by_their_numbers_in_this_cell,_xyz_in_Å": "the vacant site: -0.31 0.12 0.45; H 167: 0.00 0.00 0.00; Zn 65: 0.32 1.31 1.01; In 22: 1.48 -0.93 -0.37; O 114: 0.07 -0.24 2.52; Zn 66: -1.90 1.00 -0.95; In 38: -1.56 -1.36 1.67; O 134: -2.61 -0.04 0.49; O 129: -0.21 2.29 -0.83; O 154: -0.88 -0.03 -2.32; O 72: 0.18 -2.38 1.07; O 117: 2.20 0.64 -1.62; O 108: -0.57 2.40 2.43; O 104: 2.04 2.09 1.48; In 29: 0.28 1.65 -2.83; Zn 56: -0.88 0.91 3.71; O 81: 3.26 -0.89 0.82; O 149: 1.87 -2.82 -1.01; In 9: 1.21 -2.07 2.93; O 98: -2.91 1.19 3.17", "atoms": [{"line": "O 1s of atom 114", "is": "the most changed O within 4 Å", "neighbours_(and_how_many_O_each_metal_has)": "Zn at 1.90 Å (4 O), In at 2.15 Å (5 O), Zn at 2.17 Å (4 O), In at 2.20 Å (5 O)", "from_the_defect_Å": 2.13, "in_the_perfect_film": "Zn at 1.96 Å (3 O), Ga at 1.97 Å (5 O), In at 2.26 Å (6 O), In at 2.28 Å (5 O)", "moved_from_there_Å": 1.73, "initial-state_shift_in_r²SCAN_eV": -0.54, "of_which_the_change_from_the_perfect_film_eV": -1.02, "shift_with_the_hole_eV": {"r²SCAN": -0.65, "LAK": -0.71, "HSE06": -0.69}}, {"line": "Zn 2p of atom 65", "is": "the nearest metal to an H on metal", "neighbours": "O at 1.94, 2.00, 2.15 and 2.17 Å; H at 1.68 Å; nearest metal In at 2.88 Å", "from_the_defect_Å": 1.45, "in_the_perfect_film": "O at 1.91, 1.93, 1.95 and 2.09 Å; nearest metal In at 2.81 Å", "moved_from_there_Å": 0.69, "initial-state_shift_in_r²SCAN_eV": 0.42, "of_which_the_change_from_the_perfect_film_eV": 0.19, "shift_with_the_hole_eV": {"r²SCAN": 0.06, "LAK": 0.02, "HSE06": 0.0}}], "other_atoms_within_4_Å": {"columns": "the atom (and its neighbours), its distance from the defect in Å, its initial-state shift in r²SCAN, and the change in that from the perfect film, in eV", "rows": ["In 22 (4 O and 1 H, was 5 O) 1.79 0.33 0.18", "Zn 66 (4 O) 2.29 0.15 -0.17", "In 38 (5 O) 2.29 -0.19 -0.36", "O 134 (In2Zn) 2.31 0.19 0.27", "O 129 (In2Zn2, was In2Zn) 2.44 -0.14 0.05", "O 154 (InGaZn) 2.48 -0.13 -0.13", "O 72 (In4) 2.62 -0.14 -0.25", "O 117 (In2Zn2, was InZn2) 2.81 0.01 0.18", "O 108 (In2Zn2) 3.03 -0.13 -0.37", "O 104 (In2Zn, was In2Zn2) 3.23 -0.43 -0.33", "In 29 (6 O, was 5 O) 3.29 -0.03 0.00", "Zn 56 (4 O, was 3 O) 3.40 0.04 -0.78", "O 81 (In2Ga, was In3Ga) 3.47 0.24 -0.29", "O 149 (In3) 3.53 -0.21 -0.15", "In 9 (5 O, was 6 O) 3.64 0.13 0.05", "O 98 (In3Zn, was In3) 3.91 0.13 0.15"]}, "initial-state_shifts_in_r²SCAN_of_the_cell's_97_O": {"mean_change_from_the_perfect_film_of_the_11_within_4_Å_eV": -0.17, "greatest_eV": {"here": 0.98, "at_the_same_sites_in_the_perfect_film": 0.95}, "number_over_+0.8_eV": {"here": 2, "at_the_same_sites_in_the_perfect_film": 2}}, "rough_addition_to_the_shifts_beside_the_defect_if_it_were_alone,_with_no_background_or_free_carriers,_as_a_point_charge_in_the_film's_calculated_static_permittivity_eV": 0.19, "mean_seconds_for_one_hole_on_16_vCPUs,_with_the_last_two_starting_from_r²SCAN's_orbitals": {"the start in PBEsol": 236, "r²SCAN": 356, "LAK": 434, "HSE06": 2262}, "run_times": ["r²SCAN ground state, with core levels and field gradients, in VASP, 2 runs (168 atoms): 656 to 690 s each on 16 vCPUs (AMD EPYC).", "single points with a core hole in r²SCAN, then LAK, then HSE06, in VASP, 2 runs (168 atoms): 3,133 to 3,449 s each on 16 vCPUs (AMD EPYC, Intel Xeon).", "LAK ground state, with core levels and field gradients, in VASP (168 atoms): 566 s on 16 vCPUs (Intel Xeon).", "HSE06 ground state, with core levels and field gradients, in VASP (168 atoms): 3,285 s on 16 vCPUs (AMD EPYC)."]}